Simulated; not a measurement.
{"formula": "K2Mg(CO3)2", "space_group": "R-3m", "property": "relaxed structure and ground state", "method": {"name": "MS2", "program": "VASP 6.6.1", "in_general": "The crystal is relaxed with density functional theory in VASP, a plane-wave PAW code, using MS2, a meta-GGA functional, with spin. DFT starts from a learned potential's guess (PET-MAD or PET-OMat) where that lies near the starting structure, and from the starting structure too where the guess goes far. A few collinear magnetic orders are tried wherever a moment survives, and the relaxation keeps the starting symmetry unless such an order lowers it. All this is at 0 K, for perfectly ordered crystals, without zero-point energy, spin–orbit coupling, a Hubbard U or long-range dispersion forces. VASP gives the energies, forces and stresses, and our own optimiser moves the atoms and the cell, with the stress corrected for the finite cutoff. In our tests, runs on one structure settled in states up to 0.17 eV per atom apart, and volumes were up to 8% too small."}, "structure": {"cell": {"a": 5.142, "c": 17.359}, "sites": [["K", "6c", 0, 0, 0.2101], ["Mg", "3a", 0, 0, 0], ["C", "6c", 0, 0, 0.4034], ["O", "18h", 0.1447, 0.8553, 0.595]], "relaxed_in": "MS2", "starting_structure": "a calculated one from the Materials Project", "before_relaxation": {"space_group": "R-3m", "cell": {"a": 5.16, "c": 17.102}, "sites": [["K", "6c", 0, 0, 0.2105], ["Mg", "3a", 0, 0, 0], ["C", "6c", 0, 0, 0.4041], ["O", "18h", 0.1446, 0.8554, 0.5947]]}}, "values": {"volume_Å3_per_atom": 12.04, "density_g_per_cm3": 2.79, "formation_energy_eV_per_atom": -1.928, "band_gap_eV": 4.76, "least_direct_gap_eV": 4.76, "magnetic_order": "none"}, "notes_on_the_results": {"notes": ["Relaxed K₂Mg(CO₃)₂: space group R-3m, 11 atoms in the primitive cell, 12.04 Å³ per atom, 2.79 g/cm³", "Neighbours: K has 9 O (6 at 2.73 and 3 at 2.93 Å), 4 C (3 at 3.11 and 1 at 3.36 Å) and 3 K at 3.33 Å [3 more C at 3.84 Å]. Mg has 6 O at 2.09 Å [MgO₆ octahedron]. C has 3 O at 1.29 Å and 4 K (3 at 3.11 and 1 at 3.36 Å). O has 1 C at 1.29 Å, 1 Mg at 2.09 Å and 3 K (2 at 2.73 and 1 at 2.93 Å). The shortest K–Mg distance is 3.65 Å.", "Formation energy: −1.928 eV per atom, from bcc K (space group Im-3m), hcp Mg (space group P6_3/mmc), graphite (space group P6_3/mmc) and O₂ molecules.", "Magnetism: no moments survive from a start with parallel spins.", "Band gap (MS2): 4.76 eV, direct, at Γ."]}, "run_times": {"this_calculation": ["VASP, MS2 single point, 2 runs (11 atoms): 88 s (50 k-points, spin-polarised, light settings) and 1.9 min (196 k-points) on 4 vCPUs (AMD EPYC).", "The learned potential PET-OMat, finite-difference Hessian to precondition DFT's relaxation (11 atoms): 8 s on 4 vCPUs (AMD EPYC).", "VASP, MS2 relaxation (11 atoms, 50 k-points, 3 steps): 3.1 min on 4 vCPUs (AMD EPYC).", "VASP, MS2 single point with band energies (11 atoms, 108 k-points, bands at 68 k-points): 4.1 min on 4 vCPUs (AMD EPYC).", "Together these used 43 vCPU-minutes."]}}